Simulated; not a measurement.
{"formula": "C14H12O4", "space_group": "P-1", "property": "band gap under pressure", "method": {"name": "r²SCAN+rVV10, from cells of slightly less and more volume with the shape and atoms relaxed, at 0 K", "program": "dft", "known_error": "In our tests of r²SCAN on nine mostly stiff crystals without moments, the gap's dE/d ln V was on average 1.0 eV from the measured one and its dE/dP 7 meV per GPa, though a soft crystal's error per GPa can be many times that."}, "notes": ["Its molecules, chains or layers are only weakly bound to one another, so the modulus, and any slope per GPa, is rough.", "The remaining notes are on the crystal's structure and ground state.", "In a crystal of molecules, the gap in r²SCAN+rVV10 was typically 35 to 45% narrower than by G₀W₀ in our tests."], "caution": "Some of these results are doubtful; see the notes after them.", "structure": {"cell": {"a": 5.654, "b": 9.14, "c": 10.836, "alpha": 97.67, "beta": 94.01, "gamma": 102.13}, "sites": [["C", "2i", 0.0344, 0.1486, 0.2817], ["C", "2i", 0.0684, 0.9625, 0.8188], ["C", "2i", 0.1023, 0.8218, 0.6198], ["C", "2i", 0.2222, 0.4782, 0.1384], ["C", "2i", 0.2802, 0.5702, 0.2525], ["C", "2i", 0.29, 0.2817, 0.9754], ["C", "2i", 0.3074, 0.0458, 0.8234], ["C", "2i", 0.3379, 0.9056, 0.6204], ["C", "2i", 0.3658, 0.3767, 0.0976], ["C", "2i", 0.3732, 0.5402, 0.7086], ["C", "2i", 0.424, 0.1584, 0.9363], ["C", "2i", 0.4381, 0.0164, 0.7221], ["C", "2i", 0.431, 0.6315, 0.8243], ["C", "2i", 0.485, 0.5617, 0.3309], ["H", "2i", 0.0406, 0.0149, 0.1052], ["H", "2i", 0.0305, 0.6831, 0.2285], ["H", "2i", 0.0936, 0.7038, 0.4537], ["H", "2i", 0.0624, 0.4838, 0.0801], ["H", "2i", 0.2193, 0.2132, 0.2842], ["H", "2i", 0.2188, 0.5481, 0.6468], ["H", "2i", 0.3051, 0.34, 0.5208], ["H", "2i", 0.3172, 0.7097, 0.8516], ["H", "2i", 0.4435, 0.8814, 0.5435], ["H", "2i", 0.3897, 0.7871, 0.0777], ["H", "2i", 0.3772, 0.9197, 0.2777], ["H", "2i", 0.444, 0.1016, 0.0182], ["O", "2i", 0.0017, 0.2945, 0.4739], ["O", "2i", 0.1167, 0.2994, 0.908], ["O", "2i", 0.1497, 0.6722, 0.2956], ["O", "2i", 0.4717, 0.3471, 0.5588]], "relaxed_in": "r²SCAN+rVV10", "starting_structure": "a measured one from the Crystallography Open Database"}, "values": {"gap_slope_with_pressure_meV_per_GPa": -40.8, "gap_slope_with_log_volume_eV": 0.62, "least_direct_gap_slope_with_log_volume_eV": null, "hydrostatic_bulk_modulus_GPa": 15.1}, "ground_state": {"method": "r²SCAN+rVV10", "program": "dft", "energy_above_hull_meV_per_atom": 194, "band_gap_eV": 2.65, "magnetic_order": "none"}, "notes_on_the_results": {"notes": ["With 2% less and more volume (steps of 0.02 in ln V), and the shape and atoms relaxed, the pressure changes by +0.33 and −0.28 GPa, which is a bulk modulus of 15.1 GPa. Each 1% of volume changes a by 0.29%, b by 0.39% and c by 0.41%, and the angles too.", "The r²SCAN+rVV10 gap changes by −12 meV when squeezed and by +13 meV when stretched, so dE/d ln V is 0.62 eV and dE/dP is −40.8 meV per GPa.", "The least direct gap changes by −27 meV when squeezed and by +17 meV when stretched. Those make no single slope. The squeezed side alone gives a dE/d ln V of 1.36 eV and the stretched side 0.86, and neither counts as a result.", "A slope of under 1 eV in the volume is within the method's error, so even its sign is unsure.", "The remaining notes are on the crystal's structure and ground state.", "Its volume ends 6% smaller than in the measured structure from which it began. The calculation leaves out thermal and zero-point expansion."]}, "run_times": {"this_property": ["r²SCAN+rVV10 relaxation in a fixed cell, 11 runs (60 atoms, 84 k-points): from 35 s (1 step) to 3.0 min (10 steps) on 16 vCPUs (Intel Xeon), summing to 18 min.", "r²SCAN+rVV10 single point with band energies, 3 runs (60 atoms, bands at 39 k-points): from 19 s (20 k-points) to 21 s (16 k-points) on 16 vCPUs (Intel Xeon), summing to 59 s.", "Together these used 5.0 vCPU-hours."]}}